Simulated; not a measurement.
{"fragment": "Mo(N(CH3)2)3", "formula": "MoC6H18N3", "face": "tetragonal MoSi₂(112)", "about": "Part of a network of reactions for the thermal atomic layer deposition of MoSi2 on itself. The slab was cut from the crystal at rev-vdW-DF2's lattice (a = 3.215, c = 7.867 Å), and is 8.3 Å thick, with its lowest 57% of atoms held and Si outermost. In rev-vdW-DF2 it had the lowest surface energy of 19 endings of 9 low-index faces that aren't polar, each in its smallest cell, at chemical potentials midway between those of the film's equilibria with its two neighbouring solids. In rev-vdW-DF2's tests of this slab with Cl, CO and an adatom, a finer k-mesh than the energies' moved an energy of adsorption by up to 0.02 eV (1.8%), a wider cell (where the site was the same) by 0.03 eV (2.3%), and more held layers by 0.09 eV (7.4%), where the percentages are of those energies' mean size. Its outer atoms shift off their symmetric places, in patterns that lie within 0.02 eV a cell of one another. The film is taken to be this form of the crystal, though it may grow in another, or be amorphous.", "method": "Plane-wave PAW DFT. rev-vdW-DF2 made the structures and vibrations, from starts that learned potentials proposed, and r²SCAN+rVV10, optB88-vdW and RPBE are single points on those structures. optB88-vdW is close kin to rev-vdW-DF2, so their agreement shows little, and RPBE has no dispersion, so it binds large fragments too weakly. A star marks what is adsorbed. Each fragment is alone in its cell on a clean face, where a film that grows is crowded and rough. Energies are electronic, with no zero-point energy unless they say so. The slab is Mo32Si80, with its lowest 64 atoms held, in a cell of 1.65 nm² by 25 Å, with a dipole correction. Its k-mesh is 2×2 shifted for structures and 2×2 shifted for energies, which are extrapolated from a Gaussian smearing of 0.2 eV. Each energy had a search for lower electronic states. rev-vdW-DF2's also tested for a magnet, and the other methods have spin only where it found one. Free molecules and solids were relaxed in rev-vdW-DF2 too, in cells and meshes of their own, and each method has one cutoff for them and the slab. Atoms count as bonded within 1.22 times the sum of their covalent radii plus 0.1 Å, and hollows of different stacking aren't told apart. Wavenumbers are with the slab held still, so by the reduced mass the stretch of a bond to one of its atoms is too low, by up to about half where that atom is much the lighter.", "search": "The learned potential PET-MAD relaxed 112 starts, which were made by docking it at random sites. It then tried 96 changes to the lowest. Another learned potential relaxed 144 more starts. DFT relaxed 2 of the proposed structures.", "known_errors": ["Against 9 binding energies of H, O and small molecules on Ru, Rh and Ir, derived from measurements, the mean absolute error was 0.33 eV (29% of the mean size) in rev-vdW-DF2, 0.49 (43%) in r²SCAN+rVV10, 0.33 (29%) in optB88-vdW and 0.29 (25%) in RPBE. In rev-vdW-DF2, all of them were too strong. RPBE's error is mostly that of NH₃ and two alkanes, which it binds too weakly or not at all. In rev-vdW-DF2, 7 differences between them of over 0.2 eV (0.61 on average) were 25% off, and 100% had the right sign. So rev-vdW-DF2 missed our pass mark (0.2 eV and 25%, with differences under 50% off and 85% right in sign). Trends between faces are barely tested. No measured case had a halogen, a precursor or a large ligand, or was on Mo or a compound.", "In all 26 whole reactions that were checked against tabulated enthalpies (of metal halides, carbonyls and RuO₄), all four methods put the way from the gaseous precursor to the film too far uphill, by a mean 1.6 to 1.9 eV a molecule (47% to 57% of the mean size). Their spread doesn't show this error, and how it's shared among the steps is unknown.", "A random 75 early fragments were searched again, about three times as hard and from another seed. In rev-vdW-DF2 that found a state over 0.1 eV lower (3% of a mean formation energy) in 6 of them, by at most 0.8 eV. The larger ones among them had had about 50 to 65 starts on PET-MAD, where later ones have 112."], "first_starts_that_became_something_else_on_PET-MAD": {"Mo(N(CH3)2)2* + N(CH3)2*": 5, "MoH(CH3NCH2)(N(CH3)2)2*": 1}, "formation_energy_eV": {"reaction": "Mo(solid) + 6 CH4(g) + 3 NH3(g) → Mo(N(CH3)2)3* + 7.5 H2(g)", "rev-vdW-DF2": 3.01, "r²SCAN+rVV10": 3.41, "optB88-vdW": 2.77, "RPBE": 6.34, "range": "3.57 eV, 92% of their mean size (0.64 eV without RPBE)", "signs": "agree"}, "in_rev-vdW-DF2": {"bonded": "Mo to 2 Mo and 5 Si; N to 1 Si (×3)", "bonds_to_the_slab_Å": {"Mo1–Si(s)": [2.42, 2.48, 2.48, 2.51, 2.56], "Mo1–Mo(s)": [3.19, 3.25], "N6–Si(s)": [1.82], "N15–Si(s)": [1.82], "N24–Si(s)": [1.91]}, "own_bonds_Å": {"Mo1–N6": 2.48, "C2–N6": 1.47, "N6–C7": 1.47, "Mo1–N15": 2.48, "C11–N15": 1.47, "N15–C16": 1.47, "Mo1–N24": 2.32, "C20–N24": 1.47, "N24–C25": 1.47}, "bader_charge_e": -1.61, "bader_charges_e": {"Mo1": 0.45, "C2": 0.32, "N6": -1.35, "C7": 0.32, "C11": 0.32, "N15": -1.35, "C16": 0.31, "C20": 0.32, "N24": -1.3, "C25": 0.31}, "work_function_eV": {"clean": 4.59, "with_it": 3.71}, "d_band_centre_of_the_bonded_atoms_when_clean_eV": -0.28, "largest_move_of_a_slab_atom_Å": 0.5, "poses_and_their_eV_above_it_on_the_structures_mesh": [["Mo to 2 Mo and 5 Si; N to 1 Si (×3)", 0.0], ["Mo to 2 Mo and 5 Si; N to 1 Si (×2)", 0.08]], "structure_Å": "Mo1 0.00 0.00 0.79; C2 2.34 -1.95 2.63; H3 3.42 -2.11 2.75; H4 1.94 -2.78 2.04; H5 1.87 -1.95 3.62; N6 2.10 -0.67 1.93; C7 2.82 0.39 2.65; H8 3.88 0.12 2.79; H9 2.37 0.56 3.64; H10 2.79 1.33 2.08; C11 0.34 2.81 2.67; H12 0.05 3.86 2.82; H13 1.28 2.81 2.10; H14 0.51 2.34 3.65; N15 -0.71 2.08 1.94; C16 -1.99 2.27 2.64; H17 -2.18 3.35 2.78; H18 -2.81 1.86 2.05; H19 -1.97 1.79 3.63; C20 -0.85 -2.57 2.70; H21 -0.03 -3.05 2.17; H22 -0.46 -2.19 3.66; H23 -1.63 -3.32 2.91; N24 -1.40 -1.46 1.91; C25 -2.55 -0.94 2.65; H26 -3.05 -0.14 2.08; H27 -2.23 -0.52 3.62; H28 -3.29 -1.74 2.85; Si(s) -0.09 -0.05 -1.72; Mo(s) 0.68 -2.47 -1.13; Mo(s) -2.51 0.74 -1.14; Si(s) -1.57 -1.68 0.02; Si(s) 1.54 1.58 -0.50; Si(s) 2.26 -0.77 0.12; Si(s) -0.81 2.25 0.13"}, "run_times": ["a search for a fragment's poses with the learned potential PET-MAD (140 atoms): 1,574 s on 16 vCPUs (AMD EPYC).", "relaxations with a learned potential, and not DFT (140 atoms): 43 s on one shared H100.", "rev-vdW-DF2 relaxation of a slab, 3 runs (112 to 140 atoms): 64 to 381 s each on 16 vCPUs (AMD EPYC).", "rev-vdW-DF2 single point on a slab, with a search for lower electronic states, 4 runs (112 to 140 atoms): 43 to 383 s each on 16 vCPUs (AMD EPYC).", "r²SCAN+rVV10 single point on a slab, with a search for lower electronic states, 2 runs (112 to 140 atoms): 109 to 152 s each on 16 vCPUs (AMD EPYC).", "optB88-vdW single point on a slab, with a search for lower electronic states, 2 runs (112 to 140 atoms): 40 to 58 s each on 16 vCPUs (AMD EPYC).", "RPBE single point on a slab, with a search for lower electronic states, 2 runs (112 to 140 atoms): 31 to 47 s each on 16 vCPUs (AMD EPYC).", "rev-vdW-DF2 force constants of an adsorbate by finite differences in the DFT code, 5 runs (140 atoms): 830 to 1,018 s each on 16 vCPUs (AMD EPYC)."]}